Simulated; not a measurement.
{"formula": "Mg2Sn", "space_group": "Fm-3m", "property": "relaxed structure and ground state", "method": {"name": "HSEsol", "program": "dft", "in_general": "The crystal is relaxed with density functional theory in a plane-wave PAW code, using HSEsol, a hybrid of PBEsol with a quarter of exact exchange at short range, with spin. DFT starts from a learned potential's guess (PET-MAD or PET-OMat) where that lies near the starting structure, and from the starting structure too where the guess goes far. A few collinear magnetic orders are tried wherever a moment survives, and the relaxation keeps the starting symmetry unless such an order lowers it. All this is at 0 K, for perfectly ordered crystals, without zero-point energy, spin–orbit coupling, a Hubbard U or long-range dispersion forces. Here r²SCAN relaxes each crystal first and searches its magnetic orders. HSEsol then relaxes it again on a coarser k-mesh, and its energy is corrected to the usual mesh by the change that r²SCAN shows between the two. In HSE06, where we tested it, that leaves an error of about 2 meV per atom in an insulator, and up to 20 in a metal. Where both functionals give a crystal no moments and a gap of over 0.15 eV, and r²SCAN shows that the coarser mesh displaces its structure, that is corrected in the same way.", "caveats": ["HSEsol keeps HSE06's screening length, which HSE06's authors chose partly by its agreement with 13 solids' measured band gaps, and this crystal may have been among them."]}, "structure": {"cell": {"a": 6.72}, "sites": [["Mg", "8c", 0.25, 0.25, 0.25], ["Sn", "4a", 0, 0, 0]], "relaxed_in": "HSEsol", "starting_structure": "a measured one from the Crystallography Open Database", "before_relaxation": {"space_group": "Fm-3m", "cell": {"a": 6.759}, "sites": [["Mg", "8c", 0.25, 0.25, 0.25], ["Sn", "4a", 0, 0, 0]]}}, "values": {"volume_Å3_per_atom": 25.29, "density_g_per_cm3": 3.66, "formation_energy_eV_per_atom": -0.259, "band_gap_eV": 0.24, "least_direct_gap_eV": 2.09, "magnetic_order": "none"}, "measured": ["Measured at an unlisted temperature: a = 6.759 Å (Brauer and Tiesler, Zeitschrift für anorganische und allgemeine Chemie 262, 319, 1950; COD 1537878). The relaxed volume is 1.7% smaller."], "notes_on_the_results": {"notes": ["Relaxed Mg₂Sn: space group Fm-3m, 3 atoms in the primitive cell, 25.29 Å³ per atom, 3.66 g/cm³", "Neighbours: Mg has 4 Sn at 2.91 Å and 6 Mg at 3.36 Å. Sn has 8 Mg at 2.91 Å [cube].", "Formation energy: −0.259 eV per atom, from hcp Mg (space group P6_3/mmc) and grey Sn (space group Fd-3m).", "Magnetism: no moments.", "r²SCAN had relaxed the crystal to 25.75 Å³ per atom.", "Band gap (HSEsol): 0.24 eV, indirect, from Γ to X. The least direct gap is 2.09 eV, at Γ. On this structure r²SCAN's gap is 0.23 eV, and its least direct gap is 2.10 eV."]}, "run_times": {"this_calculation": ["r²SCAN single point, 6 runs (3 atoms): from 1 s (6×6×6 k-mesh, light settings) to 2 s (6×6×6 k-mesh, spin-polarised, light settings) on 4 vCPUs, summing to 9 s.", "r²SCAN relaxation (3 atoms, 6×6×6 k-mesh, 3 steps): 3 s on 4 vCPUs (Intel Xeon).", "HSEsol relaxation (3 atoms, 5×5×5 k-mesh, 4 steps): 25 s on 16 vCPUs (AMD EPYC).", "r²SCAN single point with band energies, 4 runs (3 atoms, 7×7×7 k-mesh): from 1 s (bands at 18 k-points) to 4 s (bands at 68 k-points) on 4 vCPUs (AMD EPYC), summing to 8 s.", "HSEsol single point with band energies (3 atoms, 6×6×6 k-mesh, bands at 2 k-points): 41 s on 16 vCPUs (AMD EPYC).", "Together these used 19 vCPU-minutes."]}}